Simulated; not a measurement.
{"formula": "Ba2AgSb", "space_group": "Fm-3m", "property": "point defect", "of": {"defect": "Sb vacancy"}, "method": {"name": "HSE06 supercell at one k-point, with the atoms held where r²SCAN+rVV10 left them after a search in PBEsol, and corrected for its size", "program": "VASP 6.6.1, with our DFT code for the band gap and the permittivities, and pydefect 0.10.1 for the correction"}, "notes": ["Charges from +3 to −1 were calculated, in a supercell of 48 atoms whose images lie 11.7 Å apart. There, at one mean-value k-point, away from Γ, VASP relaxed ten defect structures with PBEsol, and then, with r²SCAN+rVV10, the best at each charge that the defect held. A relaxation stops, often at its first step in the second functional, once it is predicted to gain under 4 meV more in the first or 8 meV in the second, and that gain is counted. One that runs out of steps may have up to 50 meV left. The size correction (after Kumagai and Oba) uses a static permittivity of 34.", "A shallow level's depth isn't the hybrid's own, since the model takes its mass and permittivity from the study in r²SCAN."], "caution": "Some of these results are doubtful; see the notes after them.", "structure": {"cell": {"a": 8.259}, "sites": [["Ba", "8c", 0.25, 0.25, 0.25], ["Ag", "4a", 0, 0, 0], ["Sb", "4b", 0.5, 0.5, 0.5]], "relaxed_in": "r²SCAN+rVV10", "starting_structure": "a calculated one from the Alexandria database"}, "values": {"host_band_gap_eV": 0.48, "stable_charges": [1, 0], "transition_levels": [{"charges": "+1/0", "above_valence_band_eV": 0.48, "below_conduction_band_eV": 0.0, "kind": "shallow donor"}]}, "ground_state": {"method": "r²SCAN+rVV10", "program": "our DFT code", "energy_above_hull_meV_per_atom": 48, "magnetic_order": "none"}, "notes_on_the_results": {"notes": ["VASP then ran HSE06 on two of the defect's structures and on the perfect cell, with the atoms held. Those are the states that were stable in r²SCAN or might become so, and the hybrid hasn't tested any other charge. The valence-band top is the perfect cell's highest level, moved by r²SCAN's step from its k-point to the true top, and the gap of 0.5 eV is HSE06's by our DFT code. These values leave out spin–orbit coupling, which hardly changes the ground state's gap.", "As the Fermi level rises through the gap, the defect's charge goes from +1 to 0. (+1/0) is shallow: no deeper state of its electron was found, and a hydrogen-like model with a calculated band mass of 0.18 free-electron masses binds it by under 0.01 eV. No negative state was found to be stable in the gap.", "Counting from the valence-band top, the study from r²SCAN+rVV10's energies, in the same gap, has (+1/0) shallow, under 0.01 eV from the conduction-band bottom by a hydrogen-like model.", "At a charge of +1, its 8 nearest Ba (at first 3.58 Å away) move about 0.05 Å outwards, and its 6 nearest Ag (at first 4.13 Å away) move about 0.1 Å inwards.", "In HSE06 some of the charge is in a band at a charge of 0, so that state is left out.", "These further numbers aren't settled. A state at a charge of 0 isn't counted, since some of the charge is in a band. If it is counted, then by HSE06's own states, at +1 and 0, (+1/0) lies 0.11 eV inside the conduction band. The energy of so spread an electron depends on the cell. At its one k-point, the perfect crystal's lowest empty level lies 0.27 eV above the conduction-band bottom, and the electron gains up to 0.08 eV by exchange with itself.", "The remaining notes are on the crystal's structure and ground state.", "In r²SCAN+rVV10, a gap as narrow as this crystal's is often half the real one, or less."], "on_the_method": {"known_error": "This sort of defect wasn't checked systematically, but donors' levels deeper than 0.1 eV were 0.3 eV from measured ones on average, and anion vacancies' 0.5 eV."}}, "run_times": {"this_property": ["Our DFT code, r²SCAN single point, 2 runs (4 atoms): 5 s (4×4×4 k-mesh) and 6 s (7×7×7 k-mesh) on 4 vCPUs (AMD EPYC).", "Our DFT code, r²SCAN single point with band energies, 4 runs (4 atoms, 6×6×6 k-mesh): from 5 s (bands at 7 k-points) to 8 s (bands at 49 k-points) on 4 vCPUs (AMD EPYC), summing to 26 s.", "Our DFT code, HSE06 single point with band energies (4 atoms, 5×5×5 k-mesh, bands at 5 k-points): 57 s on 16 vCPUs (AMD EPYC).", "Our DFT code, r²SCAN single point with band energies (4 atoms, 5×5×5 k-mesh, bands at 4 k-points): 5 s on 4 vCPUs (Intel Xeon).", "Our DFT code, r²SCAN DFPT Γ-point phonons, permittivity and Born charges with their ground state (4 atoms, 6×6×6 k-mesh, 9×9×9 k-mesh for the density and further k-points of its own for the field's response): 98 s on 4 vCPUs (Intel Xeon).", "pydefect, finite-size charge corrections, 10 runs: 2 to 3 s each on 4 vCPUs, summing to 23 s.", "Its runs, timed or not, include those on the perfect crystal, and the semilocal search for the defect's structures."]}}